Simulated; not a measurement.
{"formula": "MnIn2Cl4", "space_group": "Pbam", "property": "electric field gradients and quadrupole couplings", "method": {"name": "r²SCAN+U+rVV10 (U = 1.7 eV on Mn)", "program": "dft", "known_error": "In our tests on 74 crystals, none a known magnet or with a U, 83 quadrupole couplings lay typically 10% from the measured ones, but small ones can be far off, and in four salts with nearly degenerate d orbitals Fe's Mössbauer splittings were mostly 1.6 to 3 times too large."}, "notes": ["The gradients are for atoms at rest. Vzz is the tensor's principal value of largest size. A coupling is the size of eQVzz/h, for the isotope's tabulated quadrupole moment Q (Stone, IAEA, INDC(NDS)-0833, 2021). A site's number counts its element's sites in the structure's order.", "Spin–orbit coupling is left out, which can move the gradients at and beside In. In our tests it moved some heavy elements' by next to nothing, and Bi's in Bi₂Se₃ by over half.", "The gradients are those of the magnetic state, whose order, uneven filling of the orbitals or slight distortion can give a site a gradient or an asymmetry that the structure's symmetry forbids. Where it makes a site's atoms differ, the largest is given. An NQR line leaves out the hyperfine field of that order, which would split it.", "The remaining notes are on the crystal's structure and ground state.", "In our tests on five chlorides and bromides, the gap in r²SCAN with a U was up to 1.5 eV too narrow.", "r²SCAN+U+rVV10 can choose the wrong magnetic order, or give one to a crystal that really has none."], "caution": "Some of these results are doubtful; see the notes after them.", "structure": {"cell": {"a": 8.559, "b": 11.319, "c": 3.797}, "sites": [["Mn", "2a", 0, 0, 0], ["In", "4h", 0.0699, 0.332, 0.5], ["Cl", "4g", 0.1451, 0.8083, 0], ["Cl", "4h", 0.1713, 0.0808, 0.5]], "relaxed_in": "r²SCAN+U+rVV10 (U = 1.7 eV on Mn)", "starting_structure": "a calculated one from the Alexandria database"}, "values": {"sites": {"Mn": {"Vzz_1e21_V_per_m2": 1.58, "asymmetry": 0.97, "isotope": "55Mn", "quadrupole_coupling_size_MHz": 12.6, "highest_NQR_line_MHz": 3.35}, "In": {"Vzz_1e21_V_per_m2": -2.84, "asymmetry": 0.89, "isotope": "115In", "quadrupole_coupling_size_MHz": 53.0, "highest_NQR_line_MHz": 8.24}, "Cl1": {"Vzz_1e21_V_per_m2": -2.72, "asymmetry": 0.63, "Vzz_axis": "along c", "isotope": "35Cl", "quadrupole_coupling_size_MHz": 5.38, "highest_NQR_line_MHz": 2.86}, "Cl2": {"Vzz_1e21_V_per_m2": -2.37, "asymmetry": 0.8, "Vzz_axis": "at 69° to its shortest bond (to Mn)", "isotope": "35Cl", "quadrupole_coupling_size_MHz": 4.69, "highest_NQR_line_MHz": 2.58}}}, "ground_state": {"method": "r²SCAN+U+rVV10", "program": "dft", "energy_above_hull_meV_per_atom": 8, "magnetic_order": "antiferromagnetic"}, "notes_on_the_results": {"notes": ["By Löwdin's projections, Cl1's p orbital along the axis of Vzz holds 1.84 electrons, and the two across it 1.82 each on average; Cl2's p orbital along the axis of Vzz holds 1.86 electrons, and the two across it 1.85 each on average. These counts move charge from anions to cations, so they compare only between sites with like neighbours, and to about 0.03 electron. In our tests an imbalance of under 0.2 electron followed the gradient poorly.", "Where the asymmetry is near 1, Vzz's sign and axis say little."]}, "run_times": {"this_property": ["r²SCAN+U+rVV10 single point with electric field gradients (14 atoms, 120 k-points, spin-polarised): 19 s on 16 vCPUs (AMD EPYC).", "r²SCAN+U+rVV10 single point (14 atoms, 120 k-points, spin-polarised): 45 s on 16 vCPUs (Intel Xeon).", "Together these used 17 vCPU-minutes."]}}